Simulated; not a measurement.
{"formula": "Se", "space_group": "C2/c", "property": "spin–orbit splittings at the band edges", "method": {"name": "r²SCAN with spin–orbit coupling", "program": "dft", "known_error": "In our tests on 11 semiconductors with no atom heavier than tellurium, r²SCAN's split-off energies were typically 5% under the measured ones (in Carrier and Wei, arXiv:cond-mat/0403409), while its gaps are usually too narrow, and its spin splittings have had only one test against measurement (Sakano et al., arXiv:1205.3005)."}, "notes": ["The bands, and so the gap, were made self-consistent with spin–orbit coupling, with no atom moved.", "The crystal has an inversion, which with time reversal keeps every level twofold, so no band's spins are split.", "Coordinates of k are in the reciprocal axes of the conventional cell."], "caution": "The crystal's structure or ground state is in some doubt; see the notes after the results.", "values": {"r²SCAN_gap_without_the_coupling_eV": 0.5, "r²SCAN_gap_with_the_coupling_eV": 0.48, "valence_top_at": "zone-boundary point k = (0.5, 0.5, −0.5)", "conduction_bottom_at": "near k = (0.55, 0, −0.34)", "valence_spin_splitting_meV": 0, "valence_spin_splitting_coefficient_α_eV_Å": 0, "conduction_spin_splitting_meV": 0, "conduction_spin_splitting_coefficient_α_eV_Å": 0}, "measured": ["Measured on Se (grey selenium): band gap 1.8 eV (300 K).", "Measured on Se (P3121): band gap 1.8 eV (298 K)."], "structure": {"cell": {"a": 5.67, "b": 8.025, "c": 5.403, "beta": 110.03}, "sites": [["Se", "8f", 0.2139, 0.1413, 0.3297]], "relaxed_in": "r²SCAN+rVV10", "starting_structure": "a calculated one from the Alexandria database"}, "ground_state": {"method": "r²SCAN+rVV10", "program": "dft", "energy_above_hull_meV_per_atom": 74, "magnetic_order": "none"}, "notes_on_the_results": {"notes": ["Without the coupling, neither edge is a threefold level that lies clear of the other bands, so no split-off energy is given.", "The remaining notes are on the crystal's structure and ground state.", "Another structure of this formula, a measured one (COD 9008579) in space group P3_221, lies 74 meV per atom below the crystal.", "In r²SCAN+rVV10, a gap as narrow as this crystal's is often half the real one, or less."]}, "run_times": {"this_property": ["r²SCAN single point, 2 runs (4 atoms): 7 s (84 k-points) and 13 s (384 k-points) on 4 vCPUs (Intel Xeon).", "r²SCAN single point with band energies, 3 runs (4 atoms, 192 k-points): from 8 s (bands at 37 k-points) to 26 s (bands at 337 k-points) on 4 vCPUs (Intel Xeon), summing to 44 s.", "r²SCAN+SOC single point with band energies (4 atoms, 144 k-points, with a search for the band edges over many further k-points): 9 s on 16 vCPUs (Intel Xeon).", "Together these used 6.7 vCPU-minutes."]}}